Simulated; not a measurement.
{"formula": "CaPtTeO6", "space_group": "P312", "property": "lattice thermal conductivity", "of": {"temperature_K": 300}, "method": {"name": "the phonons' Boltzmann equation with three-phonon, four-phonon and isotope scattering, and wave-like tunnelling between branches, on forces from r²SCAN", "program": "The DFT code, phono3py 4.13 and FourPhonon 1.3, with our own scripts for the force constants", "known_error": "In our test of r²SCAN near 300 K on 44 crystals that are bonded in three dimensions, it lay typically 13% above single crystals' measured values and 50% above polycrystals', and one in ten was off by a factor of 2."}, "notes": ["The conductivity is a mean over directions, for the perfect lattice as it is at 0 K, whether or not that survives to this temperature.", "The force constants were fitted to the forces in 158 randomly displaced supercells, with Born charges found by perturbation theory with r²SCAN.", "The strongest bonds set the cubic forces' share, which says little of a loosely held atom.", "The carriers' medians are weighted by the heat that each mode carries, and that of the free path needn't be the product of the other two. These medians follow whichever modes still carry the heat, so more scattering can raise them.", "The carriers' speed along a direction is only its part that way, and the figures that name no direction are of the mean.", "Branches are counted from the lowest at each wavevector.", "The phonons' mesh has 1,331 wavevectors, and a listed mode's share of the heat is that of all its equivalent wavevectors together. The modes nearest Γ also stand for the longer waves that the mesh misses, so their shares, and those of the lowest frequencies, depend on the mesh.", "Tunnelling between branches is in the conductivity, and is left out of the shares of the heat and of the medians.", "The grains' walls are taken to scatter every phonon. The values by axis within one grain include tunnelling.", "The crystal is taken as perfectly ordered, and any mixing of its elements on one kind of site, as in a solid solution, would usually lower the conductivity, and greatly if their masses differ widely.", "Wavevectors q are in the reciprocal axes of the conventional cell.", "The values leave out spin–orbit coupling.", "The remaining notes are on the crystal's structure and ground state.", "In our tests on compounds of Rh, Ir, Pd, Pt or Au with oxygen or a halogen, the gap in r²SCAN was typically 30 to 50% narrower than HSE06's, which may itself be too wide."], "structure": {"cell": {"a": 5.204, "c": 5.017}, "sites": [["Ca", "1a", 0, 0, 0], ["Pt", "1d", "1/3", "2/3", 0.5], ["Te", "1f", "2/3", "1/3", 0.5], ["O", "6l", 0.3677, 0.0099, 0.7133]], "relaxed_in": "r²SCAN", "starting_structure": "a calculated one, made by putting other elements into a structure from the Materials Project or the Crystallography Open Database and relaxing it with the learned potential PET-OMat"}, "values": {"conductivity_W_per_m_K": 15, "conductivity_by_axis_W_per_m_K": {"a": 19, "b": 19, "c": 5.5}, "isotopically_pure_conductivity_W_per_m_K": 15, "conductivity_in_100_nm_grains_W_per_m_K": 9.2, "conductivity_by_axis_within_one_100_nm_grain_W_per_m_K": {"a": 12, "b": 12, "c": 3.5}, "frequency_below_which_heat_is_carried_in_100_nm_grains_cm-1": {"50%": 104, "90%": 203}, "percent_of_heat_by_the_lowest_three_branches_in_100_nm_grains": 71, "lattice_thermal_diffusivity_mm2_per_s": 6.4, "isochoric_heat_capacity_MJ_per_m3_K": 2.31, "heat_carriers": {"median_free_path_nm": 47, "median_speed_km_per_s": 2.8, "median_lifetime_ps": 16, "percent_of_heat_capacity_that_carries_half_the_heat": 2.7}, "heat_carriers_along_the_best_direction": {"median_speed_km_per_s": 2.4, "median_lifetime_ps": 16, "percent_of_heat_capacity_that_carries_half_the_heat": 1.6}, "heat_carriers_along_the_worst_direction": {"median_speed_km_per_s": 1.6, "median_lifetime_ps": 20, "percent_of_heat_capacity_that_carries_half_the_heat": 0.75}, "frequency_below_which_heat_is_carried_cm-1": {"50%": 85, "90%": 163}, "percent_of_heat_by_frequency_cm-1": {"0 to 25": 6, "25 to 50": 18, "50 to 75": 17, "75 to 100": 17, "100 to 125": 16, "125 to 150": 10, "150 to 175": 8, "175 to 200": 2, "200 to 225": 2, "over 225": 4}, "percent_of_heat_by_branch": {"1": 17, "2": 22, "3": 40, "4": 12, "5": 1, "6": 1, "7 to 27": 7}, "modes_that_carry_the_most_heat": [{"branch": 3, "at": "q = (1/11, 0, 0)", "equivalent_wavevectors": 6, "frequency_cm-1": 43, "speed_km_per_s": 6.2, "lifetime_ps": 89, "percent_of_heat": 7.0}, {"branch": 3, "at": "q = (1/11, 0, 1/11)", "equivalent_wavevectors": 12, "frequency_cm-1": 49, "speed_km_per_s": 5.5, "lifetime_ps": 25, "percent_of_heat": 2.6}, {"branch": 1, "at": "q = (1/11, 0, 1/11)", "equivalent_wavevectors": 12, "frequency_cm-1": 25, "speed_km_per_s": 2.7, "lifetime_ps": 93, "percent_of_heat": 2.3}, {"branch": 3, "at": "q = (1/11, 1/11, 0)", "equivalent_wavevectors": 6, "frequency_cm-1": 72, "speed_km_per_s": 5.9, "lifetime_ps": 33, "percent_of_heat": 1.7}, {"branch": 2, "at": "q = (1/11, 0, 1/11)", "equivalent_wavevectors": 12, "frequency_cm-1": 27, "speed_km_per_s": 3.0, "lifetime_ps": 51, "percent_of_heat": 1.6}, {"branch": 2, "at": "q = (1/11, 0, 0)", "equivalent_wavevectors": 6, "frequency_cm-1": 22, "speed_km_per_s": 3.2, "lifetime_ps": 71, "percent_of_heat": 1.5}, {"branch": 3, "at": "q = (2/11, 0, 1/11)", "equivalent_wavevectors": 12, "frequency_cm-1": 85, "speed_km_per_s": 5.6, "lifetime_ps": 18, "percent_of_heat": 1.5}, {"branch": 3, "at": "q = (2/11, −1/11, 1/11)", "equivalent_wavevectors": 6, "frequency_cm-1": 72, "speed_km_per_s": 5.2, "lifetime_ps": 35, "percent_of_heat": 1.3}], "heat_capacity_weighted_anharmonic_linewidth_percent_of_frequency": 0.68, "cubic_forces_at_classical_thermal_displacements_percent_of_harmonic": 13, "four_phonon_percent_of_heat_carrying_phonons_scattering": 4, "tunnelling_percent_of_conductivity": 1}, "ground_state": {"method": "r²SCAN", "program": "dft", "energy_above_hull_meV_per_atom": 0, "magnetic_order": "none"}, "notes_on_the_results": {"notes": ["The conductivity would be 4% higher without four-phonon scattering, and unchanged in the relaxation-time approximation.", "Our own correction for the longest sound waves, which phono3py's mesh samples poorly, gives 8% of the conductivity.", "By the fitted force constants, the lowest optical mode at Γ is 163 cm⁻¹, moving the atoms mostly along c, with 37% of its kinetic energy on Pt, 34% on Te and 19% on Ca; and the lowest mode of the waves that double the cell, at A, is 66 cm⁻¹, moving the atoms mostly perpendicular to c, with 49% of its kinetic energy on Pt, 30% on Te and 21% on O. A mode can be low because its atoms are heavy, so these shares needn't show which atom is held most loosely.", "A separate calculation of its harmonic spectrum, by frozen waves, found no imaginary mode at its own wavevectors."]}, "run_times": {"this_property": ["Drawing of randomly displaced supercells: 1 s on 4 vCPUs (AMD EPYC).", "r²SCAN single point, 148 runs: from 9 s (27 atoms, 2×2×2 k-mesh) to 26 s (45 atoms, 9 k-points) on 4 vCPUs (AMD EPYC), summing to 42 min.", "r²SCAN single point, 14 runs (45 atoms, 12 k-points): 9 to 14 s each on 16 vCPUs (AMD EPYC), summing to 2.6 min.", "r²SCAN DFPT permittivity and Born charges with their ground state (9 atoms, 150 k-points, further k-points of its own for the field's response): 6 s on 16 vCPUs (AMD EPYC).", "phono3py and FourPhonon, phonon Boltzmann transport with three-phonon scattering and randomly sampled four-phonon processes, after a fit of force constants to given forces (9 atoms, 1,331 three-phonon q-points): 4.3 min on 16 vCPUs (AMD EPYC).", "Together these used 4.6 vCPU-hours."]}}